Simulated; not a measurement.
{"formula": "CuMgIn2Te4", "space_group": "I-42m", "property": "plasma frequency and Fermi velocity", "method": {"name": "r²SCAN+rVV10", "program": "The DFT code and BoltzTraP2 26.3.1", "known_error": "In our tests on 28 metals, its plasma frequencies missed the measured ones by 13% in the median and were mostly too high, most of all in the magnets Fe and FeSn, at 1.7 and 2.6 times the measured."}, "notes": ["BoltzTraP2 interpolated the bands from 2316 irreducible k-points. The sums over the Fermi surface are at 300 K, without spin–orbit coupling. The plasma frequency is Drude's, unscreened. All electrons are taken to have one mean free path λ, which isn't calculated. Correlations that make electrons heavier are left out."], "values": {"plasma_frequency_eV": 2.77, "rms_fermi_velocity_1e5_m_per_s": 5.23, "resistivity_times_mean_free_path_1e-16_ohm_m2": 34.7, "lowest_plasma_frequency_eV": 2.31, "highest_plasma_frequency_eV": 2.98, "resistivity_times_mean_free_path_along_best_axis_1e-16_ohm_m2": 31.0, "resistivity_times_mean_free_path_along_worst_axis_1e-16_ohm_m2": 45.2}, "structure": {"cell": {"a": 6.535, "c": 12.445}, "sites": [["Cu", "2a", 0, 0, 0], ["Mg", "2b", 0, 0, 0.5], ["In", "4d", 0, 0.5, 0.25], ["Te", "8i", 0.2361, 0.2361, 0.1123]], "relaxed_in": "r²SCAN+rVV10", "starting_structure": "a calculated one from the Alexandria database"}, "ground_state": {"method": "r²SCAN+rVV10", "program": "dft", "energy_above_hull_meV_per_atom": 119, "magnetic_order": "none"}, "notes_on_the_results": {"notes": ["The plasma frequency is 2.98 eV in the ab plane and 2.31 along c, with a root mean square of 2.77. On their own k-mesh, these sums have 0.36 states per eV and atom at the Fermi level.", "The resistivity times λ is 31.0 × 10⁻¹⁶ Ω m² in the ab plane and 45.2 along c, with a harmonic mean of 34.7.", "The remaining notes are on the crystal's structure and ground state.", "The crystal's relaxation began in space group Fmm2 with 8 atoms in the primitive cell, and ended within 0.03 Å of the higher symmetry of space group I-42m."]}, "run_times": {"this_property": ["r²SCAN+rVV10 single point with band energies, 10 runs (8 atoms, 6×6×6 k-mesh): from 16 s (bands at 333 k-points) to 72 s (bands at 1,158 k-points) on 16 vCPUs, summing to 5.7 min.", "BoltzTraP2, band interpolation and Boltzmann transport, 5 runs (8 atoms, 2 bands): from 3 s (58 irreducible k-points) to 27 s (2,316 irreducible k-points) on 4 vCPUs (AMD EPYC), summing to 42 s.", "Together these used 94 vCPU-minutes."]}}